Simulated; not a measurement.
{"film": "amorphous In–Sn oxide (In:Sn = 1:1)", "defect": "one added H", "series": "Added H atoms in amorphous In–Sn oxide (In:Sn = 1:1), from site to site", "method": "Plane-wave PAW DFT in our DFT code, at the one k-point (¼, ¼, ¼) and at the film's own fixed lattice. r²SCAN found the structures, with the middle of a smooth cutoff at 330 eV in the searches and then at 540 eV. HSE06, DD-PBE0 and HISS are single points at those structures, at 510 eV. DD-PBE0 has 1/ε∞ = 0.252 of exact exchange, by the film's calculated ε∞, and HISS is a double range-separated hybrid. An even number of electrons was relaxed without spin, and then tested for a lower magnetic state in r²SCAN, but in the hybrids only at saddles with a narrow gap. \"HSE06, relaxed\" is no single point, but has each structure converged again in HSE06. At each charge DFT relaxed starting structures about the site, and for a full shell that stayed there a learned potential proposed more. The lowest form at the site was taken, which needn't be the lowest in the cell. Where hops were searched, it then settled, step by step, into any lower minimum that it reaches with its electrons kept, either over less than 0.2 eV or, if that minimum is no hop away, by a way no higher than its lowest hop. Values are for the settled form unless they say otherwise. H was searched throughout one sphere, of radius 3.5 Å about an O, so its forms lie at different places. At +1 it's a hydroxyl. At −1 it was searched as H⁻ on metal, and separately as a hydroxyl beside two electrons that metals trap within 4.2 Å of the H, and a level takes the lower of those in each method unless it says otherwise. That second search mostly began by drawing two metals together as the O between them made way, or by making room for a lone pair on any Sn, Sb or Ge. It had no learned potential, hops or settling, so how fast its form arises is unknown, and charge 0 wasn't started from it. A formation energy has the Fermi level at the conduction edge, counts O from ½O₂ and H from ½H₂ at rest, and has Kumagai and Oba's correction for a charge's images. A level (q/q′) is the Fermi level at which those charges tie. Levels are counted from the same method's conduction edge in the perfect cell, with its atoms at rest, so a negative one is in the gap and a positive one in the band. That edge is at Γ, from a 2×2×2 mesh. Electrons that spread over more than a quarter of the atoms are the band's, and give no value. Atoms' shares and charges, lengths and harmonic wavenumbers are r²SCAN's. A free energy adds the ideal gas and three modes for each atom that comes or goes, and no other change in the film's vibrations or edges. To see whether the glass itself had relaxed, each full shell's form was undone, with any missing O put back in the best of up to 25 holes. A form one hop away wasn't, and may include such a gain. It's the end of one of the lowest few hops, and others may end lower. A metal counts as bonded to O and to H within 2.65 and 2.45 Å for In and 2.6 and 2.35 Å for Sn. A bond to O is broken or made if it passes that by 0.15 Å on both sides. Coordinates are in Å from the O, the vacant site, the H or the middle of two H.", "film's_making": "The film is modelled by 6 cubic and periodic cells of 154 atoms, with no surface and no hydrogen of their own. They're fully oxidised (In at +3, Sn at +4), so no cation dopes them, and they have no carriers. A learned potential cooled each from a melt, at 30 K/ps from 1,900 to 700 K, at no pressure. Its cations began mixed at random, and cells so small can't show whether they would separate. 1 more of this film's cells was dropped for beginning to crystallise. r²SCAN relaxed the cells to zero pressure, though a cube keeps a shear stress, mostly of 1 to 2 GPa, and aged them: it put a vacancy (neutral, and +2) or a proton at each O, or a hydride beside each metal atom, relaxed, undid that and relaxed again, and kept forms that were over 0.04 eV lower with no O–O or metal–metal bond. A wider search can still find lower ones. A sputtered or ALD film isn't made so, and its structure may differ.", "known_errors": "A random sample of defects was repeated, across some tens of amorphous oxides of In or Sn with various other cations. At the same structures, 34 r²SCAN levels differed in VASP by 0.03 eV, and 70 formation energies by 0.05 (root mean squares; 2 and 4% of the gap). From each method's conduction edge, 136 levels lay on average 0.53 eV higher in r²SCAN than in the RPA with G₀W₀'s edge, and 0.38 higher in HSE06 (20 and 14% of G₀W₀'s gap). DD-PBE0's and HISS's differed from the RPA's by 2 and 4% of it (root mean squares), though their gaps are 19 and 23% wider. None of those was a one-electron level, or that of a hydroxyl's own search. At 16 sites in ten oxides with other cations than In, Ga and Zn, about 50% more starts were added to r²SCAN's search for a hydroxyl at −1. Fourteen kept their energy within 0.05 eV. One came out 0.09 eV higher, and one 0.74 lower, which lowers its level by about a third of r²SCAN's gap. The following tests are of the same methods in amorphous In–Ga–Zn oxides. At 34 sites r²SCAN's search was repeated with twice the effort and another seed. Of their 60 forms, 49 kept their energy within 0.05 eV. Seven came out lower, by up to 0.4 eV (about 30% of r²SCAN's gap), and four higher, by up to 0.75. Forms in five compositions were relaxed again in cells eight times as large, in r²SCAN at the lower cutoff and with no new search. Some bare vacancies then gave their electrons to the band, and fell by 0.4 to 1.5 eV (30% of r²SCAN's gap or more), so the small cell can hold forms that a film wouldn't. They were all three neutral ones whose filled level lay within 0.3 eV of the conduction edge, three of 13 from there to 0.7, and seven of nine at +1 within 0.6, but none of 13 deeper forms. With electrons kept at the defect, 39 levels moved by 0.05 eV (root mean square; 4% of that gap), and 81 formation energies by 0.06, but 20 others, in which more than five atoms move over 0.5 Å, by 0.18 (15%). Those tests were made before the hydroxyl was searched at −1. With about twice the starts its energy stayed within 0.05 eV at 17 of 24 sites, fell at six, by up to 0.3 eV (about 25% of r²SCAN's gap), and rose at one, by 0.4. A site then also starts from the whole cell's other minima, which lowered about one in eight, by a median of 0.3 eV and up to 1.2. Others may be missed by as much. In cells eight times as large, 20 forms with two electrons trapped beside one H were relaxed again too. Five of the nine whose filled level lay over r²SCAN's conduction edge or within 0.3 eV of it gave them to the band, but none of 11 deeper ones. With their electrons kept, their levels moved by 0.05 eV (root mean square; 3% of r²SCAN's gap). With the hydroxyl, 13 r²SCAN levels differed in VASP by 0.02 eV (2% of the gap), and 11 lay on average 0.57 eV over the RPA's, HSE06's 0.36 over, DD-PBE0's 0.04 under and HISS's 0.06 over (19, 12, 1 and 2% of G₀W₀'s gap). The correction for images puts its whole charge at the H, which by a model of two point charges lowers its level by about 0.02 eV.", "lab_check": "Nothing that this method gives for defects in this film has been checked against measurements. Against six measured amorphous oxides with Sn or Mg, HSE06's gaps were on average 31% too narrow, and HISS's and DD-PBE0's 12 and 15% off (root mean squares). What follows is of the same method in oxides of In, Ga and Zn alone. We found no measured thermodynamic level or formation energy of this defect in an amorphous film, so those and their trends with composition are unchecked. r²SCAN and HSE06 make H a shallow donor in crystalline ZnO, In₂O₃ and β-Ga₂O₃, as H or muonium is observed to be, while DD-PBE0 and HISS put its (+1/−1) level 0.3 eV under β-Ga₂O₃'s conduction edge. In dense amorphous InGaZnO₄ each method makes the lowest H⁺ stabler than the lowest H⁻ up to the conduction edge, in all eight cells, and in HSE06 no neutral atom was stable at any of 58 sites, as measured carriers and muons imply. A hydroxyl beside two trapped electrons, which was searched after that check, is stabler than the cell's lowest H⁺ at the edge in one of them in DD-PBE0 and HISS, and in none in r²SCAN or HSE06. With no bar set, H⁻'s filled level there (at the 50 or so sites where it stood out from the valence band) was on average 27% shallower in HSE06 than a measured state that grows with H but may be OH's, and 3 to 6% deeper in HISS and DD-PBE0. Five of hydrogen's harmonic wavenumbers in crystalline ZnO and In₂O₃ were 5.3% from measured ones in r²SCAN (root mean square, with the stretches' anharmonicity taken out), which just misses our bar of 5%. HSE06's gap of amorphous InGaZnO₄ is 21% under measured ones, and DD-PBE0's and HISS's are 8 to 9% over.", "cell": {"atoms": "In28 Sn28 O98", "side_Å": 12.67, "film's_density_g/cm³": 6.7}, "site": "cell 1, site 136, an O that was chosen at random, apart from its cell's others", "cell's_gap_eV": {"r²SCAN": 1.35, "HSE06": 2.33, "DD-PBE0": 3.04, "HISS": 3.32, "HSE06, relaxed": 2.41}, "calculated_static_permittivity_in_the_correction": 15.3, "charges": [{"charge": "+1", "starting_structures": "56, of which 12 went to another place or bonding", "hydrogen_is": "a hydroxyl", "hydrogen": [{"nearest_O_Å": 0.971, "next_O_Å": 2.28, "between_those_O_Å": 3.19, "nearest_O's_metals": "In at 2.12 Å (5 O), In at 2.25 Å (6 O)", "Bader_charge_e": 0.58}], "from_the_chosen_site_Å": 2.35, "film's_change": {"furthest_move": "O by 0.68 Å", "move_over_0.5_Å": "2 O", "bonds_broken": "1 In–O"}, "atoms_within_3.5_Å_xyz": "H 0.00 0.00 0.00; O -0.42 0.65 -0.59; O 0.05 -1.53 1.70; O 1.52 -1.52 -0.95; In 0.94 0.57 -2.22; O 1.48 1.53 1.31; In -2.64 0.38 -0.34; In -0.29 1.44 2.28; O -2.13 0.63 1.81; O -2.50 -1.70 0.27; Sn 0.75 -2.93 0.31; O -0.13 -0.87 -3.24; In -1.94 -1.48 2.45", "H's_wavenumbers_cm⁻¹": [3646, 1007, 626], "formation_energy_eV": {"r²SCAN": -1.4, "HSE06": -1.45, "DD-PBE0": -1.14, "HISS": -1.25, "HSE06, relaxed": -1.38}, "of_which_the_images'_correction_in_r²SCAN_eV": 0.09}, {"charge": "0", "searched_without": "any start from the hydroxyl beside trapped electrons, which with one electron may be a form too, and the lowest", "starting_structures": "2, of which 2 gave electrons to the conduction band", "no_form": "r²SCAN found none here, and the hybrids weren't tried."}, {"charge": "−1", "searched_as": "H⁻ on metal", "starting_structures": "45, of which 1 went to another place or bonding and 20 gave electrons to the conduction band", "hydrogen_is": "H on metal", "hydrogen": [{"nearest_O_Å": 2.468, "its_metals": "In at 1.77 Å (5 O), Sn at 1.97 Å (5 O)", "Bader_charge_e": -0.42}], "from_the_chosen_site_Å": 2.73, "film's_change": {"furthest_move": "O by 0.91 Å", "move_over_0.5_Å": "1 O and 1 In", "bonds_broken": "3 In–O", "bonds_made": "1 In–O"}, "atoms_within_3.5_Å_xyz": "H 0.00 0.00 0.00; In -0.43 0.37 -1.68; Sn -0.92 0.37 1.70; O 0.11 -1.34 2.07; O 2.12 -1.28 0.01; O -1.02 2.21 0.78; O -2.61 -0.32 0.83; O 1.85 2.14 -0.15; O 1.56 0.59 -2.37; O -1.28 -1.63 -2.05; Sn 2.85 0.39 -0.75; O 0.51 1.47 2.78; O -2.65 0.77 -1.60; O -0.69 2.55 -2.10; In 2.29 -1.45 2.07", "H's_wavenumbers_cm⁻¹": [1684, 966, 641], "highest_filled_Kohn–Sham_level_with_over_8%_on_H,_where_near_or_over_the_valence_edge_eV": {"r²SCAN": -1.12, "HSE06": -1.99, "DD-PBE0": -2.7, "HISS": -2.88, "HSE06, relaxed": -2.07}, "formation_energy_eV": {"r²SCAN": 1.53, "HSE06": 1.43, "DD-PBE0": 1.11, "HISS": 1.0, "HSE06, relaxed": 1.35}, "of_which_the_images'_correction_in_r²SCAN_eV": 0.08, "to_add_for_a_free_energy_eV": {"for its H, against 0.05 bar of H₂": {"100 °C": 0.32}}}, {"charge": "−1", "searched_as": "a hydroxyl beside two trapped electrons", "starting_structures": "130, of which 83 gave electrons to the conduction band, 8 went to another place or bonding and 2 trapped their charge elsewhere in the film", "hydrogen_is": "a hydroxyl", "hydrogen": [{"nearest_O_Å": 0.988, "next_O_Å": 1.65, "between_those_O_Å": 2.63, "nearest_O's_metals": "In at 2.07 Å (6 O), Sn at 2.20 Å (6 O)", "Bader_charge_e": 0.61}], "trapped_electrons": {"of_the_highest_filled_level": "Sn with 4 O has 30% (and gains 0.88 e)"}, "from_the_chosen_site_Å": 2.83, "film's_change": {"furthest_move": "O by 1.92 Å", "move_over_0.5_Å": "6 O and 1 Sn", "bonds_broken": "1 In–O and 5 Sn–O", "bonds_made": "1 In–O and 4 Sn–O"}, "atoms_within_3.5_Å_xyz": "H 0.00 0.00 0.00; O -0.94 0.29 -0.08; O 1.62 -0.22 0.20; O -0.36 -0.40 2.39; In -1.07 1.88 -1.39; Sn -1.36 1.27 1.85; O 0.93 1.62 -2.13; Sn 2.38 1.47 -0.61; In 1.89 -1.93 -1.12; In 1.79 -0.51 2.28; O 0.38 -3.08 -0.37; Sn -1.34 -2.40 -1.55; In -0.56 -2.60 1.79; O -2.18 -2.31 0.50; O -1.20 2.92 0.64; O 0.85 -1.39 -2.81", "H's_wavenumbers_cm⁻¹": [3210, 1085, 1003], "trapped_electrons'_Kohn–Sham_level_eV": {"r²SCAN": 0.21, "HSE06": -0.17, "DD-PBE0": -0.81, "HISS": -0.56, "HSE06, relaxed": -0.46}, "formation_energy_eV": {"r²SCAN": 0.74, "HSE06": 0.5, "DD-PBE0": 0.21, "HISS": 0.27, "HSE06, relaxed": 0.44}, "of_which_the_images'_correction_in_r²SCAN_eV": 0.04, "relaxed_at_+1,_in_r²SCAN_at_the_lower_cutoff": {"over_the_form_given_at_+1_eV": 0.85, "film's_furthest_atom_from_its_first_place_Å": 1.89}}], "level_(+1/−1)_from_the_conduction_edge_eV": {"r²SCAN": 1.07, "HSE06": 0.98, "DD-PBE0": 0.67, "HISS": 0.76, "HSE06, relaxed": 0.91}, "that_level_with_each_form_at_−1_eV": {"searched as H⁻ on metal": {"r²SCAN": 1.47, "HSE06": 1.44, "DD-PBE0": 1.12, "HISS": 1.12, "HSE06, relaxed": 1.36}, "searched as a hydroxyl beside two trapped electrons": {"r²SCAN": 1.07, "HSE06": 0.98, "DD-PBE0": 0.67, "HISS": 0.76, "HSE06, relaxed": 0.91}}, "stable_charge_at_the_conduction_edge,_before_any_hop": {"r²SCAN": "+1", "HSE06": "+1", "DD-PBE0": "+1", "HISS": "+1", "HSE06, relaxed": "+1"}, "those_methods_agree_on_it": true, "notes": ["In the second form at −1, in r²SCAN and HSE06, the highest filled level lies over the conduction edge or within 0.3 eV of it, so in a larger cell the band may take its electrons.", "In the second form at −1, the film doesn't go back once the defect is undone, but in r²SCAN stays 1.52 eV over where it began."], "note_on_the_runs": "A run of rough relaxations has up to four, with the time of all and the steps of the longest.", "run_times": ["rough r²SCAN relaxations of a search, in our DFT code, 67 runs (154 to 155 atoms): 90 to 3,894 s each on 4 vCPUs (AMD EPYC, AMD EPYC 9755, Intel Xeon).", "relaxations with a learned potential, and not DFT, 2 runs (155 atoms): 4 to 5 s each on one shared H100.", "r²SCAN relaxation and single point, in our DFT code, 5 runs (154 to 155 atoms): 151 to 439 s each on 8 vCPUs (AMD EPYC, Intel Xeon).", "single points in HSE06, DD-PBE0, HISS, with the search for lower states, in our DFT code, 4 runs (154 to 155 atoms): 35 to 70 s each on one H100.", "HSE06 relaxation and single point, in our DFT code, 3 runs (154 to 155 atoms): 22 to 30 s each on one H100.", "r²SCAN force constants by finite differences, in our DFT code, 3 runs (155 atoms): 206 to 701 s each on 8 vCPUs (AMD EPYC 9755, Intel Xeon).", "HSE06 relaxation and single point, in our DFT code (155 atoms): 350 s on 16 vCPUs (AMD EPYC).", "the molecule H₂ in each method, in our DFT code (2 atoms): 55 s on one H200.", "single points in r²SCAN, HSE06, DD-PBE0, HISS, with the search for lower states, in our DFT code (154 atoms): 113 s on one H100.", "single points in HSE06, with the search for lower states, in our DFT code (154 atoms): 34 s on one H100."]}